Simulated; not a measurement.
{"series": "Ions by the loss of NH3 from MCl2(NH3), in the gas", "what_changes": "the central atom, M", "about": "These values are gathered from the members' own records, and the series may have further members that aren't given here. A pair of members is compared in the methods that have both. The methods disagree on it if two put it in opposite orders, each by more than any stated margin, and it's otherwise too close to tell if one is within that margin. Signs are counted likewise. A percentage is null where the mean size is within the margin. Agreement between methods doesn't show that they're right.", "quantities": [{"quantity": "the threshold at 0 K of dissociative ionisation, in eV", "methods_and_checks": ["A threshold is the least energy that an electron has to bring for the parts at rest, with no barrier or resonance calculated, and a negative one means that the step gives out energy. Single points in PySCF, in a triple-zeta basis with diffuse functions (quadruple zeta for CCSD(T)), on ωB97X-D3(BJ) structures, with a shared spin–orbit shift and, unless the value is vertical, zero-point energy. A member may never have been made. Each ion has the lowest form that any start reached. Other isomers weren't searched for, and may lie lower. The check that follows covers only the members that are marked as within it. On 16 measured thresholds of dissociative ionisation (of halomethanes, three hydrides and three carbonyls), ωB97M-V is off by a mean of 0.25 eV (2.1%), which passes the limit of 3% that was set beforehand, as do its trends."], "members": [{"member": "e⁻ + HfCl2(NH3) → HfCl2⁺ + NH3 + 2 e⁻", "note": "In ωB97M-V, HfCl2(NH3) is a mixture of spins (⟨S²⟩ is 0.24, against 0.00 for a pure singlet), and no energy is corrected for that.", "ωB97M-V": 8.42, "PBE0-D3(BJ)": 8.28, "r²SCAN-D4": 8.28, "B2GP-PLYP-D3(BJ)": 8.29, "CCSD(T)": 8.38}, {"member": "e⁻ + CoCl2(NH3) → CoCl2⁺ + NH3 + 2 e⁻", "ωB97M-V": 11.89, "PBE0-D3(BJ)": 11.51, "r²SCAN-D4": 11.06, "B2GP-PLYP-D3(BJ)": 11.72, "CCSD(T)": 11.75}, {"member": "e⁻ + NiCl2(NH3) → NiCl2⁺ + NH3 + 2 e⁻", "note": "The methods disagree on the spin of NiCl2⁺: in CCSD(T) the quartet, at the neutral's structure, is 0.12 eV below the relaxed doublet that is given, in electronic energy. The methods disagree on the spin of NiCl2⁺: the quartet is lower in PBE0-D3(BJ) and r²SCAN-D4, by up to 0.57 eV. The relaxed NiCl2⁺ is taken as the doublet in every method. In ωB97M-V, NiCl2⁺ is a mixture of spins (⟨S²⟩ is 1.50, against 0.75 for a pure doublet), and no energy is corrected for that.", "ωB97M-V": 12.57, "PBE0-D3(BJ)": 12.46, "r²SCAN-D4": 12.52, "B2GP-PLYP-D3(BJ)": 12.67, "CCSD(T)": 12.8}, {"member": "e⁻ + ZnCl2(NH3) → ZnCl2⁺ + NH3 + 2 e⁻", "ωB97M-V": 12.58, "PBE0-D3(BJ)": 12.3, "r²SCAN-D4": 12.13, "B2GP-PLYP-D3(BJ)": 12.55, "CCSD(T)": 12.62}, {"member": "e⁻ + BCl2(NH3) → BCl2⁺ + NH3 + 2 e⁻", "ωB97M-V": 8.27, "PBE0-D3(BJ)": 8.61, "r²SCAN-D4": 8.58, "B2GP-PLYP-D3(BJ)": 8.35, "CCSD(T)": 8.41}, {"member": "e⁻ + AlCl2(NH3) → AlCl2⁺ + NH3 + 2 e⁻", "ωB97M-V": 8.85, "PBE0-D3(BJ)": 9.13, "r²SCAN-D4": 9.16, "B2GP-PLYP-D3(BJ)": 8.96, "CCSD(T)": 9.0}, {"member": "e⁻ + GaCl2(NH3) → GaCl2⁺ + NH3 + 2 e⁻", "ωB97M-V": 9.04, "PBE0-D3(BJ)": 9.11, "r²SCAN-D4": 9.24, "B2GP-PLYP-D3(BJ)": 9.04, "CCSD(T)": 9.06}, {"member": "e⁻ + InCl2(NH3) → InCl2⁺ + NH3 + 2 e⁻", "ωB97M-V": 8.99, "PBE0-D3(BJ)": 9.02, "r²SCAN-D4": 9.15, "B2GP-PLYP-D3(BJ)": 9.0, "CCSD(T)": 9.01}, {"member": "e⁻ + SiCl2(NH3) → SiCl2⁺ + NH3 + 2 e⁻", "ωB97M-V": 10.47, "PBE0-D3(BJ)": 10.4, "r²SCAN-D4": 10.24, "B2GP-PLYP-D3(BJ)": 10.36, "CCSD(T)": 10.46}, {"member": "e⁻ + GeCl2(NH3) → GeCl2⁺ + NH3 + 2 e⁻", "ωB97M-V": 10.97, "PBE0-D3(BJ)": 10.91, "r²SCAN-D4": 10.88, "B2GP-PLYP-D3(BJ)": 10.93, "CCSD(T)": 10.99}, {"member": "e⁻ + SnCl2(NH3) → SnCl2⁺ + NH3 + 2 e⁻", "ωB97M-V": 10.85, "PBE0-D3(BJ)": 10.77, "r²SCAN-D4": 10.75, "B2GP-PLYP-D3(BJ)": 10.87, "CCSD(T)": 10.9}], "agreement": {"margin": 0.05, "all methods": {"on_each_member's_sign": {"agree": 11, "disagree": 0}, "on_each_pair's_order": {"agree": 50, "disagree": 2, "too_close_to_tell": 3}}, "PBE0-D3(BJ) against ωB97M-V": {"on_each_member's_sign": {"agree": 11, "disagree": 0}, "on_each_pair's_order": {"agree": 50, "disagree": 2, "too_close_to_tell": 3}, "mean_difference": -0.0364, "mean_absolute_difference_as_percent_of_the_mean_size": 1.6, "mean_absolute_difference_in_changes_between_members_as_percent_of_their_mean_size": 12.8}, "r²SCAN-D4 against ωB97M-V": {"on_each_member's_sign": {"agree": 11, "disagree": 0}, "on_each_pair's_order": {"agree": 51, "disagree": 1, "too_close_to_tell": 3}, "mean_difference": -0.0827, "mean_absolute_difference_as_percent_of_the_mean_size": 2.5, "mean_absolute_difference_in_changes_between_members_as_percent_of_their_mean_size": 20.1}, "B2GP-PLYP-D3(BJ) against ωB97M-V": {"on_each_member's_sign": {"agree": 11, "disagree": 0}, "on_each_pair's_order": {"agree": 51, "disagree": 1, "too_close_to_tell": 3}, "mean_difference": -0.0145, "mean_absolute_difference_as_percent_of_the_mean_size": 0.7, "mean_absolute_difference_in_changes_between_members_as_percent_of_their_mean_size": 5.8}, "CCSD(T) against ωB97M-V": {"on_each_member's_sign": {"agree": 11, "disagree": 0}, "on_each_pair's_order": {"agree": 51, "disagree": 0, "too_close_to_tell": 4}, "mean_difference": 0.0436, "mean_absolute_difference_as_percent_of_the_mean_size": 0.8, "mean_absolute_difference_in_changes_between_members_as_percent_of_their_mean_size": 5.9}}}, {"quantity": "the threshold at 0 K of dissociative attachment, with the electron on what remains, in eV", "methods_and_checks": ["A threshold is the least energy that an electron has to bring for the parts at rest, with no barrier or resonance calculated, and a negative one means that the step gives out energy. Single points in PySCF, in a triple-zeta basis with diffuse functions (quadruple zeta for CCSD(T)), on ωB97X-D3(BJ) structures, with a shared spin–orbit shift and, unless the value is vertical, zero-point energy. A member may never have been made. Each ion has the lowest form that any start reached. Other isomers weren't searched for, and may lie lower. Thresholds of attachment aren't checked against measurements."], "members": [{"member": "e⁻ + HfCl2(NH3) → HfCl2⁻ + NH3", "note": "In ωB97M-V, HfCl2(NH3) is a mixture of spins (⟨S²⟩ is 0.24, against 0.00 for a pure singlet), and no energy is corrected for that.", "ωB97M-V": -0.49, "PBE0-D3(BJ)": -0.4, "r²SCAN-D4": -0.3, "B2GP-PLYP-D3(BJ)": -0.52, "CCSD(T)": -0.58}, {"member": "e⁻ + CoCl2(NH3) → CoCl2⁻ + NH3", "note": "In the reference determinant of B2GP-PLYP-D3(BJ), CoCl2⁻ is a mixture of spins (⟨S²⟩ is 2.17, against 2.00 for a pure triplet), which makes B2GP-PLYP-D3(BJ) less sure.", "ωB97M-V": -1.46, "PBE0-D3(BJ)": -1.31, "r²SCAN-D4": -1.43, "B2GP-PLYP-D3(BJ)": -1.6, "CCSD(T)": -1.35}, {"member": "e⁻ + NiCl2(NH3) → NiCl2⁻ + NH3", "ωB97M-V": -1.77, "PBE0-D3(BJ)": -1.63, "r²SCAN-D4": -1.46, "B2GP-PLYP-D3(BJ)": -2.2, "CCSD(T)": -1.81}, {"member": "e⁻ + ZnCl2(NH3) → ZnCl2⁻ + NH3", "ωB97M-V": -0.25, "PBE0-D3(BJ)": -0.28, "r²SCAN-D4": -0.32, "B2GP-PLYP-D3(BJ)": -0.23, "CCSD(T)": -0.15}, {"member": "e⁻ + BCl2(NH3) → BCl2⁻ + NH3", "ωB97M-V": -0.36, "PBE0-D3(BJ)": 0.01, "r²SCAN-D4": 0.01, "B2GP-PLYP-D3(BJ)": -0.18, "CCSD(T)": -0.36}, {"member": "e⁻ + AlCl2(NH3) → AlCl2⁻ + NH3", "ωB97M-V": -1.31, "PBE0-D3(BJ)": -1.03, "r²SCAN-D4": -0.89, "B2GP-PLYP-D3(BJ)": -1.1, "CCSD(T)": -1.17}, {"member": "e⁻ + GaCl2(NH3) → GaCl2⁻ + NH3", "ωB97M-V": -2.2, "PBE0-D3(BJ)": -2.04, "r²SCAN-D4": -1.97, "B2GP-PLYP-D3(BJ)": -2.1, "CCSD(T)": -2.16}, {"member": "e⁻ + InCl2(NH3) → InCl2⁻ + NH3", "ωB97M-V": -2.41, "PBE0-D3(BJ)": -2.33, "r²SCAN-D4": -2.28, "B2GP-PLYP-D3(BJ)": -2.47, "CCSD(T)": -2.47}, {"member": "e⁻ + SiCl2(NH3) → SiCl2⁻ + NH3", "ωB97M-V": -0.23, "PBE0-D3(BJ)": -0.36, "r²SCAN-D4": -0.43, "B2GP-PLYP-D3(BJ)": -0.31, "CCSD(T)": -0.33}, {"member": "e⁻ + GeCl2(NH3) → GeCl2⁻ + NH3", "ωB97M-V": -0.58, "PBE0-D3(BJ)": -0.59, "r²SCAN-D4": -0.63, "B2GP-PLYP-D3(BJ)": -0.57, "CCSD(T)": -0.6}, {"member": "e⁻ + SnCl2(NH3) → SnCl2⁻ + NH3", "ωB97M-V": -0.69, "PBE0-D3(BJ)": -0.69, "r²SCAN-D4": -0.72, "B2GP-PLYP-D3(BJ)": -0.67, "CCSD(T)": -0.69}], "agreement": {"margin": 0.05, "all methods": {"on_each_member's_sign": {"agree": 10, "disagree": 0, "too_close_to_tell": 1}, "on_each_pair's_order": {"agree": 47, "disagree": 4, "too_close_to_tell": 4}}, "PBE0-D3(BJ) against ωB97M-V": {"on_each_member's_sign": {"agree": 10, "disagree": 0, "too_close_to_tell": 1}, "on_each_pair's_order": {"agree": 51, "disagree": 2, "too_close_to_tell": 2}, "mean_difference": 0.1, "mean_absolute_difference_as_percent_of_the_mean_size": 12.3, "mean_absolute_difference_in_changes_between_members_as_percent_of_their_mean_size": 18.0}, "r²SCAN-D4 against ωB97M-V": {"on_each_member's_sign": {"agree": 10, "disagree": 0, "too_close_to_tell": 1}, "on_each_pair's_order": {"agree": 49, "disagree": 3, "too_close_to_tell": 3}, "mean_difference": 0.121, "mean_absolute_difference_as_percent_of_the_mean_size": 17.3, "mean_absolute_difference_in_changes_between_members_as_percent_of_their_mean_size": 25.9}, "B2GP-PLYP-D3(BJ) against ωB97M-V": {"on_each_member's_sign": {"agree": 11, "disagree": 0}, "on_each_pair's_order": {"agree": 50, "disagree": 2, "too_close_to_tell": 3}, "mean_difference": -0.0182, "mean_absolute_difference_as_percent_of_the_mean_size": 10.9, "mean_absolute_difference_in_changes_between_members_as_percent_of_their_mean_size": 20.4}, "CCSD(T) against ωB97M-V": {"on_each_member's_sign": {"agree": 11, "disagree": 0}, "on_each_pair's_order": {"agree": 52, "disagree": 0, "too_close_to_tell": 3}, "mean_difference": 0.00727, "mean_absolute_difference_as_percent_of_the_mean_size": 6.0, "mean_absolute_difference_in_changes_between_members_as_percent_of_their_mean_size": 10.4}}}]}